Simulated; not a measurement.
{"formula": "MgRuRhSi", "space_group": "F-43m", "property": "Mössbauer parameters", "of": {"nucleus": "99Ru"}, "method": {"name": "r²SCAN", "program": "dft", "known_error": "In our tests its isomer shifts missed 11 measured ones by 0.06 mm/s on average, of a range of 1.9."}, "notes": ["The parameters are for atoms at rest. Velocities are for the γ ray of 89.4 keV.", "The isomer shift is against Ru metal, from the density at the nucleus by a straight line that is fitted to the measured shifts of 11 sites. Four of those are complex ions, which we calculated in salts of our own choice."], "structure": {"cell": {"a": 5.941}, "sites": [["Mg", "4a", 0, 0, 0], ["Ru", "4c", 0.25, 0.25, 0.25], ["Rh", "4d", 0.75, 0.75, 0.75], ["Si", "4b", 0.5, 0.5, 0.5]], "relaxed_in": "r²SCAN", "starting_structure": "a calculated one from the Open Quantum Materials Database"}, "values": {"sites": {"Ru": {"isomer_shift_mm_per_s": -0.54, "quadrupole_coupling_mm_per_s": 0}}}, "ground_state": {"method": "r²SCAN", "program": "dft", "energy_above_hull_meV_per_atom": 16, "magnetic_order": "none"}, "notes_on_the_results": {"notes": ["By Löwdin's projections, Ru's d orbitals hold 7.82 electrons. These counts move charge from anions to cations, so they compare only between sites with like neighbours, and to about 0.03 electron."]}, "run_times": {"this_property": ["r²SCAN single point with electric field gradients, 2 runs (4 atoms): 16 s (20×20×20 k-mesh) and 31 s (27×27×27 k-mesh) on 4 vCPUs (AMD EPYC).", "r²SCAN single point (4 atoms, 16×16×16 k-mesh): 12 s on 4 vCPUs (AMD EPYC).", "Together these used 3.9 vCPU-minutes."]}}